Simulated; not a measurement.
{"property": "energy of a planar fault", "host": "Ge", "host_structure": "diamond-cubic", "fault": "extrinsic stacking fault on (1 1 1)", "series": ["The extrinsic stacking fault on (1 1 1) in diamond-cubic crystals", "Planar faults in diamond-cubic Ge"], "definition": "The energy is the excess over the perfect crystal, for each unit of the fault's area.", "method": "r²SCAN, with plane waves and PAW, in a periodic cell of 32 atoms with no vacuum, and one fault in its 52 Å. The stacking defines the structure, so none was searched for. The atoms and the cell relaxed along the normal, keeping the threefold symmetry. The plane waves faded out smoothly about a cutoff of 360 eV, with Gaussian smearing of 0.01 eV, and energies are taken to zero width. It was relaxed on 7×7×1 k-points, and its energy is on 12×12×1. The DFT code's search for lower electronic states ran on each final structure, and included magnetic ones. HSE06, PBEsol and LDA repeated it as single points on r²SCAN's structures, at 300, 300 and 300 eV. The structures were scaled by 1.000 for PBEsol and 0.991 for LDA, which brings the pure host to that functional's own volume. HSE06 took the coarser mesh, and its energies add r²SCAN's change from that to the finer one. TASK gave band edges alone. There is no spin–orbit coupling, and no vibration or temperature. Neighbours are listed out to 3.00 Å, or to 1.22 times the nearest one's distance if that is more.", "known_errors": "Against measured intrinsic, I2 and single Shockley faults in 20 semiconductors, the median error was 10% (6 mJ/m²) in r²SCAN, 11% in HSE06, 18% in PBEsol and 29% in LDA. r²SCAN missed by a factor of 1.7 to 4.6 in ZnO, where it was low, and in GaN, InN, BeO, ZnS and ZnSe, where it was high. Other stackings' energies weren't checked. Cells half as long again moved 14 faults' energies by 1.2 mJ/m² (0.5%) on average, and at most by 9 (2.5%).", "fault_energy_mJ_per_m2": {"r2SCAN": 72.7, "HSE06": 64.5, "PBEsol": 65.0, "LDA": 66.2}, "agreement": "The methods agree on the sign. They span 8.2, or 12% of their mean size.", "band_edges": {"about": "These are one-electron levels of the repeated cell, with no exciton. Each shift is from the perfect crystal's edge, aligned by the atoms' potentials midway between faults, and a narrowing over the gap means that the bands overlap. r²SCAN looked for the edges at the crystal's valleys and along lines of the plane's zone, and the other functionals took its best k-points, which are in the cell's first two reciprocal vectors. A share is a level's within 6 Å of a fault's middle, where 25% of the atoms lie. A level that the fault binds weakly or repels depends on the faults' spacing. A shift away from the gap comes from the repetition, and a lone fault has none. Against 12 measured falls of an exciton's energy at stacking faults, HSE06's narrowing had a median error of 23% (0.03 eV). It was within 15% for six of seven faults in 4H-SiC and 78% too large for the (4,1) fault, and 31 to 52% too small in GaN, ZnO and GaAs. Other boundaries' levels weren't checked. Cells half as long again moved five narrowings by 0.02 eV (14%) on average, and more than doubled 3C-SiC's, which is polar.", "HSE06": {"perfect_gap_eV": 0.752, "narrowing_eV": 0.104, "last_filled_level": {"shift_eV": 0.03, "share_near_a_fault": 0.55, "k_in_the_plane": [0.0, 0.0]}, "first_empty_level": {"shift_eV": -0.074, "share_near_a_fault": 0.81, "k_in_the_plane": [0.0, 0.0]}}, "r2SCAN": {"perfect_gap_eV": 0.355, "narrowing_eV": 0.026, "last_filled_level": {"shift_eV": 0.036, "share_near_a_fault": 0.53, "k_in_the_plane": [0.0, 0.0]}, "first_empty_level": {"shift_eV": 0.011, "share_near_a_fault": 0.8, "k_in_the_plane": [0.0, 0.0]}}, "TASK": {"perfect_gap_eV": 0.812, "narrowing_eV": 0.086, "last_filled_level": {"shift_eV": 0.033, "share_near_a_fault": 0.5, "k_in_the_plane": [0.0, 0.0]}, "first_empty_level": {"shift_eV": -0.053, "share_near_a_fault": 0.82, "k_in_the_plane": [0.0, 0.0]}}, "agreement_on_the_narrowing": "The methods agree on the sign. They span 0.078, or 108% of their mean size."}, "at_the_fault_r2SCAN": {"energy_for_each_cell_of_the_plane_meV": 63.3, "area_of_that_cell_ang2": 13.95, "on_the_coarser_mesh_mJ_per_m2": 71.8, "expansion_along_the_normal_ang": 0.024, "before_relaxing_mJ_per_m2": 76.4, "layers_by_cubic_or_hexagonal_stacking": "ccccccchchcccccc", "nearest_inequivalent_atoms": [{"element": "Ge", "height_ang": -5.35, "stacking": "cubic", "neighbours_ang": "4 Ge at 2.458", "bader_charge_e": 0.0}, {"element": "Ge", "height_ang": -4.53, "stacking": "hexagonal", "neighbours_ang": "3 Ge at 2.459, 1 Ge at 2.478", "bader_charge_e": 0.0}, {"element": "Ge", "height_ang": -2.05, "stacking": "hexagonal", "neighbours_ang": "3 Ge at 2.459, 1 Ge at 2.478", "bader_charge_e": 0.0}, {"element": "Ge", "height_ang": -1.23, "stacking": "cubic", "neighbours_ang": "1 Ge at 2.453, 3 Ge at 2.459", "bader_charge_e": 0.0}]}, "perfect_crystal_r2SCAN": {"space_group": "Fd-3m (227)", "unstrained_cell_to_which_the_indices_refer": {"a_ang": 5.677, "b_ang": 5.677, "c_ang": 5.677, "alpha": 90.0, "beta": 90.0, "gamma": 90.0}, "bulk_modulus_at_fixed_shape_and_sites_GPa": 72, "unstrained_gap_eV": 0.36, "atoms": [{"element": "Ge", "neighbours_ang": "4 Ge at 2.458", "bader_charge_e": 0.0}]}, "structure_r2SCAN": {"space_group": "P-3m1 (164)", "cell_ang": [[4.014, 0.0, 0.0], [2.007, 3.476, 0.0], [0.0, 0.0, 52.463]], "atoms_ang": ["Ge 0.000 0.000 -0.012", "Ge 0.000 0.000 2.447", "Ge 4.014 2.317 3.265", "Ge 4.014 2.317 5.724", "Ge 2.007 1.159 6.541", "Ge 2.007 1.159 9.000", "Ge 0.000 0.000 9.818", "Ge 0.000 0.000 12.277", "Ge 4.014 2.317 13.094", "Ge 4.014 2.317 15.553", "Ge 2.007 1.159 16.371", "Ge 2.007 1.159 18.829", "Ge 0.000 0.000 19.646", "Ge 0.000 0.000 22.102", "Ge 4.014 2.317 22.924", "Ge 4.014 2.317 25.402", "Ge 0.000 0.000 26.223", "Ge 0.000 0.000 28.676", "Ge 2.007 1.159 29.496", "Ge 2.007 1.159 31.974", "Ge 0.000 0.000 32.796", "Ge 0.000 0.000 35.252", "Ge 4.014 2.317 36.069", "Ge 4.014 2.317 38.527", "Ge 2.007 1.159 39.345", "Ge 2.007 1.159 41.804", "Ge 0.000 0.000 42.622", "Ge 0.000 0.000 45.080", "Ge 4.014 2.317 45.898", "Ge 4.014 2.317 48.357", "Ge 2.007 1.159 49.175", "Ge 2.007 1.159 51.634"]}, "run_times": ["r²SCAN relaxation of the perfect crystal, in the DFT code (2 atoms): 8 s on 8 vCPUs (AMD EPYC).", "r²SCAN relaxation of a fault, with single points of it and of the perfect crystal, in the DFT code (32 atoms): 150 s on 16 vCPUs (AMD EPYC).", "HSE06 single points on r²SCAN's structures, in the DFT code (32 atoms): 27 s on one H100.", "PBEsol search for the perfect crystal's volume, in the DFT code (2 atoms): 3 s on 8 vCPUs (AMD EPYC).", "PBEsol single points on r²SCAN's structures, in the DFT code (32 atoms): 64 s on 16 vCPUs (AMD EPYC).", "LDA search for the perfect crystal's volume, in the DFT code (2 atoms): 4 s on 8 vCPUs (AMD EPYC).", "LDA single points on r²SCAN's structures, in the DFT code (32 atoms): 86 s on 16 vCPUs (AMD EPYC).", "TASK single points on r²SCAN's structures, in the DFT code (32 atoms): 194 s on 16 vCPUs (AMD EPYC)."]}